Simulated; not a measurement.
{"formula": "KLuW2O8", "space_group": "C2/c", "property": "relaxed structure and ground state", "method": {"name": "BEEF-vdW", "program": "VASP 6.6.1", "in_general": "The crystal is relaxed with density functional theory in VASP, a plane-wave PAW code, using BEEF-vdW, a nonlocal van der Waals functional that was trained on molecules, solids and surfaces, with spin. DFT starts from a learned potential's guess (PET-MAD or PET-OMat) where that lies near the starting structure, and from the starting structure too where the guess goes far. A few collinear magnetic orders are tried wherever a moment survives, and the relaxation keeps the starting symmetry unless such an order lowers it. All this is at 0 K, for perfectly ordered crystals, without zero-point energy, spin–orbit coupling or a Hubbard U. VASP gives the energies, forces and stresses, and our own optimiser moves the atoms and the cell, with the stress corrected for the finite cutoff."}, "values": {"volume_Å3_per_atom": 13.56, "density_g_per_cm3": 7.24, "formation_energy_eV_per_atom": -2.561, "band_gap_eV": 3.67, "least_direct_gap_eV": 3.73, "magnetic_order": "none"}, "structure": {"cell": {"a": 10.882, "b": 10.354, "c": 7.684, "beta": 131.25}, "sites": [["K", "4e", 0, 0.1986, 0.25], ["Lu", "4e", 0, 0.7745, 0.25], ["W", "8f", 0.196, 0.4974, 0.2354], ["O", "8f", 0.02, 0.3911, 0.9624], ["O", "8f", 0.1318, 0.087, 0.6962], ["O", "8f", 0.1908, 0.4212, 0.4392], ["O", "8f", 0.2162, 0.1531, 0.1188]], "relaxed_in": "BEEF-vdW", "starting_structure": "a measured one from the Crystallography Open Database", "before_relaxation": {"space_group": "C2/c", "cell": {"a": 10.591, "b": 10.245, "c": 7.5, "beta": 130.73}, "sites": [["K", "4e", 0, 0.201, 0.25], ["Lu", "4e", 0, 0.7718, 0.25], ["W", "8f", 0.1971, 0.4999, 0.2356], ["O", "8f", 0.0233, 0.3894, 0.9686], ["O", "8f", 0.1266, 0.083, 0.6891], ["O", "8f", 0.1901, 0.4232, 0.4421], ["O", "8f", 0.2212, 0.1588, 0.1218]]}}, "measured": ["Measured at an unlisted temperature: a = 10.591 Å, b = 10.245 Å, c = 7.500 Å and β = 130.73° (Wang et al., Crystal Growth & Design, 2005; COD 4505086). The relaxed volume is 5.5% larger. In the measured cell, the relaxed fractional coordinates put every atom within 0.08 Å of its measured place."], "notes_on_the_results": {"notes": ["Relaxed KLuW₂O₈: space group C2/c, 24 atoms in the primitive cell, 13.56 Å³ per atom, 7.24 g/cm³", "Neighbours: K has 12 O at 2.79 to 3.43 Å [2 more O at 3.96 Å]. Lu has 8 O (6 at 2.25 to 2.31 and 2 at 2.83 Å). W has 6 O (5 at 1.79 to 2.11 and 1 at 2.39 Å) [WO₆ octahedron, uneven bonds, angles 73 to 103°]. O1 has 2 W at 2.00 and 2.11 Å, 1 Lu at 2.28 Å and 1 K at 3.09 Å. O2 has 1 W at 1.80 Å, 1 Lu at 2.25 Å and 2 K at 2.94 and 3.43 Å. O3 has 2 W at 1.79 and 2.39 Å (133° apart) and 2 K at 2.79 and 2.82 Å. O4 has 1 W at 1.83 Å, 2 Lu at 2.31 and 2.83 Å and 1 K at 3.15 Å. The shortest W–W distance is 3.31 Å, Lu–W 3.62 Å, K–W 3.67 Å and K–Lu 3.85 Å.", "Formation energy: −2.561 eV per atom, from bcc K (space group Im-3m), hcp Lu (space group P6_3/mmc), bcc W (space group Im-3m) and O₂ molecules.", "Magnetism: no moments survive from a start with parallel spins.", "Band gap (BEEF-vdW): 3.67 eV, indirect, from the zone-boundary point k = (0, 1, 0) to Γ. The least direct gap is 3.73 eV, at a point near k = (0, 0.43, 0). Here k is in the reciprocal axes of the conventional cell."]}, "run_times": {"this_calculation": ["VASP, BEEF-vdW single point, 2 runs (24 atoms): 2.6 min (16 k-points, spin-polarised, light settings) and 3.6 min (4×4×4 k-mesh) on 32 vCPUs (AMD EPYC).", "The learned potential PET-OMat, finite-difference Hessian to precondition DFT's relaxation (24 atoms): 15 s on 4 vCPUs (AMD EPYC).", "VASP, BEEF-vdW relaxation (24 atoms, 16 k-points, 5 steps): 6.1 min on 32 vCPUs (AMD EPYC).", "VASP, BEEF-vdW single point with band energies (24 atoms, 3×3×3 k-mesh, bands at 94 k-points): 10 min on 32 vCPUs (AMD EPYC).", "Together these used 12 vCPU-hours."]}}